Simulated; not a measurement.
{"film": "amorphous In–Ga–Zn oxide (In:Ga:Zn = 10:1:1)", "defect": "an oxygen vacancy", "method": "Plane-wave PAW DFT in VASP 6.6.1, with the potentials In_d, Ga_d_GW, Zn, O and H, at 450 eV, in a periodic amorphous cell of about 72 metal atoms, made self-consistent at the one k-point (¼, ¼, ¼). Each run begins with a rough one in PBEsol, which in a charged cell gives a BRMIX warning, as it starts from neutral atoms. Every run is a single point at a structure that r²SCAN relaxed in our DFT code, in a cell that a learned potential had quenched. A defect's structure is a minimum from a search about one site. It needn't be the lowest there, nor its charge the stable one. The cell has one defect for about 100 O, and a uniform background cancels any charge. Its O are matched to the perfect film's by the least movement, which also names any vacant site, and a distance from the defect is from the nearest of that site and its H. r²SCAN and LAK are meta-GGAs, and HSE06 is a screened hybrid. A quadrupole coupling, as NMR sees it, is C_Q = eQV_zz/h, where V_zz is the largest principal value in size of the electric field gradient at the nucleus, with the atoms at rest and no spin. η is that tensor's asymmetry, from 0 to 1, and near 1 the sign of C_Q means little. Q is 2.85783 for ²H, −25.58 for ¹⁷O, 772 for ¹¹⁵In, 107 for ⁷¹Ga and 122 for ⁶⁷Zn, in mb (Pyykkö, Mol. Phys. 116, 1328, 2018), the last good to 8%. The cores are frozen, so their polarisation is left out. The atoms described are any H, any hydroxyl's O, the nearest metal to any H on metal and, where electrons are trapped, the nearby metal or pair of metals whose spheres gain most s electrons in r²SCAN. Beside an H, those must also match the metals that hold the electrons in our DFT code. If that leaves no O or no metal, the most changed one is added, which is that within 4 Å whose 1s level the defect moves most, up or down. In, Ga and Zn count as bonded to O within 2.65, 2.35 and 2.5 Å, and to H within 2.45, 2.2 and 2.25, and H to O within 1.3.", "film's_making": "The film is modelled by 7 cubic, periodic and stoichiometric cells of 177 atoms, with no surface and no hydrogen of their own. A learned potential cooled each from a melt, at 30 K/ps from 1,900 to 700 K, at no pressure. Most compositions were cooled more slowly, but those like this one then tend to crystallise. 1 more of this film's cells was dropped for beginning to crystallise. r²SCAN relaxed the cells to zero pressure, though a cube keeps a shear stress of about 1 GPa, and aged them: it put a vacancy (neutral, and +2) or a proton at each O, or a hydride beside each metal atom, relaxed, undid that and relaxed again, and kept any form that was over 0.04 eV lower with no O–O or metal–metal bond. A wider search can still find lower ones. A sputtered or ALD film isn't made so, and its structure may differ.", "known_errors": "Against PySCF's r²SCAN with all electrons in 11 small molecules, the gradients at In, Ga and Zn were on average 10 to 12% too small with the usual potentials, and 2 to 4% with semicore ones, which free the next s and p shells. With either they were about 4% too small at O, and 3% too large at H. In four cells of amorphous InGaZnO₄, semicore potentials raised In's by 10%, Ga's by 9% and Zn's by 4%. No value here is corrected for that. In five defects' cells with the usual potentials, a cutoff of 600 eV or four k-points moved an element's in r²SCAN by under 1% on average. No larger cell was tried, and no second code has repeated a film.", "lab_check": "Against seven measured couplings of Zn, Ga and O in crystalline oxides and hydroxides, r²SCAN's median miss was 20%, which misses our bar of 15%, LAK's 20% and HSE06's 18%. r²SCAN's were 20 to 26% too small at three Ga, 43% at the one Zn, and up to 17% too large at three O. With semicore potentials, which we tried afterwards, its median miss was 18%. We found none at In or H, or in a film.", "series": "Quadrupole couplings: oxygen vacancies in amorphous In–Ga–Zn oxide (In:Ga:Zn = 10:1:1)", "cell": {"name": "cell 5, site 167", "atoms_with_no_defect": "In60 Ga6 Zn6 O105", "side_Å": 13.35, "film's_density_g/cm³": 6.57}, "charge": "0", "metals_about_the_vacant_site_in_the_perfect_film": "In3Zn", "atoms_within_4_Å_of_the_defect_or_described_below,_by_their_numbers_in_this_cell,_xyz_in_Å": "the vacant site: 0.00 0.00 0.00; In 32: 0.29 -0.02 -2.03; In 6: -1.19 1.65 -0.27; Zn 69: 2.08 -0.22 1.56; O 172: -0.60 -2.55 0.07; O 121: -1.20 1.56 1.79; In 7: -1.38 -1.74 1.82; O 86: 2.52 -1.87 0.67; O 108: -2.93 0.80 -1.19; O 117: -3.02 -0.76 1.26; O 93: 0.61 3.25 -0.64; O 110: 1.90 -1.37 -2.43; O 106: 1.33 0.70 3.07; O 87: 3.13 1.18 0.83; O 145: 0.45 -2.09 2.73; Zn 70: 2.34 2.83 0.21; In 21: 1.09 -3.52 1.01; O 81: -1.06 -0.20 -3.70; In 11: 0.22 2.50 3.07", "about_this_form": ["In r²SCAN this form's highest filled level lies 0.3 to 0.7 eV under the conduction edge. "], "nuclei": [{"nucleus": "¹⁷O of atom 172", "is": "the most changed O within 4 Å", "neighbours_(and_how_many_O_each_metal_has)": "In at 2.07 Å (5 O), In at 2.08 Å (5 O), In at 2.17 Å (6 O)", "from_the_defect_Å": 2.62, "in_the_perfect_film": "In at 2.08 Å (5 O), In at 2.09 Å (5 O), In at 2.19 Å (5 O), In at 2.39 Å (6 O)", "moved_from_there_Å": 0.4, "in_the_perfect_film_in_r²SCAN": {"C_Q_MHz": -2.26, "η": 0.96}, "C_Q_MHz": {"r²SCAN": -3.94, "LAK": -3.7, "HSE06": -4.16}, "η": {"r²SCAN": 0.89, "LAK": 0.87, "HSE06": 0.9}}, {"nucleus": "¹¹⁵In of atom 32", "is": "a metal with a share of the trapped electrons", "neighbours": "O at 2.14, 2.15 and 2.26 Å; nearest metal In at 2.85 Å", "from_the_defect_Å": 2.05, "in_the_perfect_film": "O at 2.07, 2.08, 2.13, 2.19 and 2.56 Å; nearest metal In at 3.29 Å", "moved_from_there_Å": 1.16, "s_electrons_gained_in_r²SCAN": 0.18, "in_the_perfect_film_in_r²SCAN": {"C_Q_MHz": 237, "η": 0.37}, "C_Q_MHz": {"r²SCAN": 347, "LAK": 348, "HSE06": 364}, "η": {"r²SCAN": 0.89, "LAK": 0.95, "HSE06": 0.92}}, {"nucleus": "¹¹⁵In of atom 6", "is": "a metal with a share of the trapped electrons", "neighbours": "O at 2.06, 2.14, 2.15 and 2.45 Å; nearest metal In at 2.85 Å", "from_the_defect_Å": 2.05, "in_the_perfect_film": "O at 2.05, 2.13, 2.16, 2.19 and 2.28 Å; nearest metal In at 3.20 Å", "moved_from_there_Å": 0.24, "s_electrons_gained_in_r²SCAN": 0.07, "in_the_perfect_film_in_r²SCAN": {"C_Q_MHz": 159, "η": 0.36}, "C_Q_MHz": {"r²SCAN": 169, "LAK": 173, "HSE06": 176}, "η": {"r²SCAN": 0.89, "LAK": 0.91, "HSE06": 0.89}}], "other_atoms_within_4_Å": {"columns": "the atom (and its neighbours), its distance from the defect in Å, C_Q in MHz in the perfect film in r²SCAN, the same here in r²SCAN, LAK and HSE06, and η here in r²SCAN", "rows": ["Zn 69 (3 O, was 4 O) 2.61 19.1 48.9 49.9 49.4 0.22", "O 121 (In3) 2.66 4.64 4.74 4.30 5.05 0.18", "In 7 (5 O) 2.87 -374 -362 -359 -388 0.53", "O 86 (In3Zn) 3.21 2.63 3.25 3.12 3.28 0.33", "O 108 (In2Zn) 3.26 -5.97 -5.27 -4.86 -5.60 0.75", "O 117 (In3) 3.36 3.73 3.11 2.89 3.25 0.49", "O 93 (In3Zn) 3.37 -3.07 3.05 2.79 3.27 0.76", "O 110 (In4) 3.38 -2.66 -2.56 -2.35 -2.67 0.93", "O 106 (In2Zn) 3.42 4.76 4.47 4.12 4.68 0.61", "O 87 (InZn3) 3.45 -2.08 -2.27 -2.19 -2.38 0.58", "O 145 (In3Zn) 3.47 3.45 1.90 1.81 2.05 0.82", "Zn 70 (4 O) 3.68 19.3 22.2 22.6 22.6 0.77", "In 21 (6 O) 3.82 -131 143 140 151 0.22", "O 81 (In3Zn) 3.85 -4.30 3.31 3.15 3.48 0.65", "In 11 (5 O) 3.96 202 198 195 208 0.79"]}, "run_times": ["r²SCAN ground state, with core levels and field gradients, in VASP, 2 runs (176 to 177 atoms): 831 to 877 s each on 16 vCPUs (AMD EPYC).", "LAK ground state, with core levels and field gradients, in VASP (176 atoms): 601 s on 16 vCPUs (AMD EPYC).", "HSE06 ground state, with core levels and field gradients, in VASP (176 atoms): 2,762 s on 16 vCPUs (AMD EPYC)."]}